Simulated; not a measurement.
{"formula": "Ca2HfTiN4", "space_group": "P2/m", "property": "lattice thermal conductivity", "of": {"temperature_K": 300}, "method": {"name": "harmonic phonons by finite displacements in r²SCAN", "program": "Our DFT code for the forces and phonopy 4.13 for the interpolation, with our own scripts for the force constants and sums", "known_error": "In our tests of r²SCAN, 11 of 136 crystals with a measured structure had an imaginary mode, and in 7 crystals whose lowest mode was at 20i to 73i cm⁻¹, VASP's lay within 9 cm⁻¹ of it."}, "notes": ["The values leave out spin–orbit coupling."], "caution": "Some of these results are doubtful; see the notes after them.", "structure": {"cell": {"a": 5.544, "b": 3.209, "c": 5.821, "beta": 108.5}, "sites": [["Ca", "1a", 0, 0, 0], ["Ca", "1e", 0.5, 0.5, 0], ["Hf", "1f", 0, 0.5, 0.5], ["Ti", "1g", 0.5, 0, 0.5], ["N", "2m", 0.244, 0, 0.7109], ["N", "2n", 0.2705, 0.5, 0.2919]], "relaxed_in": "r²SCAN", "starting_structure": "a calculated one from the Alexandria database"}, "values": {"conductivity_W_per_m_K": null}, "ground_state": {"method": "r²SCAN", "program": "our DFT code", "energy_above_hull_meV_per_atom": 37, "magnetic_order": "none"}, "notes_on_the_results": {"notes": ["No conductivity was calculated, since the Boltzmann equation needs every phonon to be real.", "There are imaginary modes at 9 of the 12 wavevectors that were calculated. The lowest calculated mode is 231i cm⁻¹ at Γ. It has 60% of its kinetic energy on Ti and 37% on N, and moves the atoms mostly along b. So the crystal would distort at 0 K, unless zero-point motion prevents it. Heat can make such a structure stable, which harmonic phonons can't show.", "The remaining notes are on the crystal's structure and ground state.", "In r²SCAN, a gap as narrow as this crystal's is often half the real one, or less."]}, "run_times": {"this_property": ["Our DFT code, r²SCAN single point (8 atoms, 640 k-points): 24 s on 4 vCPUs (AMD EPYC).", "Our DFT code, r²SCAN single point, 102 runs: from 11 s (8 atoms, 640 k-points) to 68 s (32 atoms, 160 k-points) on 16 vCPUs (AMD EPYC), summing to 53 min.", "Our DFT code, r²SCAN DFPT permittivity and Born charges with their ground state (8 atoms, 384 k-points, further k-points of its own for the field's response): 71 s on 16 vCPUs (AMD EPYC).", "phonopy, phonon spectrum and thermal properties from given force constants (8 atoms): 3 s on 4 vCPUs (AMD EPYC).", "phonopy, phonon density of states from given force constants (8 atoms): 2 s on 4 vCPUs (AMD EPYC).", "Together these used 14 vCPU-hours."]}}